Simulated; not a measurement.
{"formula": "Ca12MgAg6", "space_group": "Im-3", "property": "electric field gradients and quadrupole couplings", "method": {"name": "r²SCAN", "program": "dft", "known_error": "In our tests on 74 crystals, 83 quadrupole couplings of various elements lay typically 10% from the measured ones, and within 25% four times in five, though small ones can be far off."}, "notes": ["The gradients are for atoms at rest. Vzz is the tensor's principal value of largest size. A coupling is the size of eQVzz/h, for the isotope's tabulated quadrupole moment Q (Stone, IAEA, INDC(NDS)-0833, 2021)."], "caution": "Some of these results are doubtful; see the notes after them.", "structure": {"cell": {"a": 10.651}, "sites": [["Ca", "24g", 0, 0.1821, 0.297], ["Mg", "2a", 0, 0, 0], ["Ag", "12e", 0.1282, 0, 0.5]], "relaxed_in": "r²SCAN", "starting_structure": "a calculated one from the Alexandria database"}, "values": {"sites": {"Ca": {"Vzz_1e21_V_per_m2": 1.16, "asymmetry": 0.45, "Vzz_axis": "along ⟨100⟩", "isotope": "43Ca", "quadrupole_coupling_size_MHz": 1.14, "highest_NQR_line_MHz": 0.24}, "Mg": {"Vzz_1e21_V_per_m2": 0.0}, "Ag": {"Vzz_1e21_V_per_m2": 7.25, "asymmetry": 0.13}}}, "ground_state": {"method": "r²SCAN", "program": "dft", "energy_above_hull_meV_per_atom": 47, "magnetic_order": "none"}, "notes_on_the_results": {"notes": ["At Ag, a coarser mesh of k-points may change the gradient by up to a quarter, or by 0.04 × 10²¹ V/m² where it is small."]}, "run_times": {"this_property": ["r²SCAN single point with electric field gradients, 2 runs (19 atoms): 8 s (6×6×6 k-mesh) and 15 s (7×7×7 k-mesh) on 16 vCPUs."]}}